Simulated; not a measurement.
{"material": "amorphous Si₇₃Mg₂₁Al₆ oxide", "family": "silicate glasses and oxynitrides", "design": {"base": "Si", "second": "Al", "second_percent": 6, "third": "Mg", "third_percent": 21, "fourth": null, "fourth_percent": 0, "nitrogen": 0}, "nominal_atomic_percent": {"Al": 2.17, "Mg": 7.61, "O": 63.77, "Si": 26.45}, "method": "The learned potential PET-MAD-S 1.6 cooled 6 melts of about 99 atoms (starting temperature 4000 to 4300 K) at 88 to 94 K/ps, with its pressure corrected to DFT's, to 45% of their starting temperature, and then to 300 K in a few ps. r²SCAN+rVV10 then relaxed each glass's atoms and volume at 0 K. Springs kept the hot anions from pairing. So fast a quench leaves more disorder than a real glass has, and the composition may really crystallise or unmix. VASP then calculated the cells in r²SCAN+rVV10 at one k-point, without spin. A cell counts as relaxed if no force is over 0.15 eV/Å. A learned potential proposes how the ions follow a strain or a field, and directions in which it slides are pinned. That can leave one cell's modulus a fifth too high. The moduli are Voigt's averages, an upper bound. Neighbours are counted within 1.32 times the cation's usual distance to its three nearest anions, and their means are over the cations. The mean bond length averages each kind of bond's median. The formation energy is from the elements' crystals and molecules, whose runs had their own cutoff and k-meshes, with no correction. The electrons' responses are plain r²SCAN's. The spectrum is of independent electrons on a finer mesh, with the empty bands raised by HSE06's shift. Tauc's line is fitted where α is 30,000 to 200,000 per cm, and no gap is given where it ends well below the cells' lowest transitions. The index is at 633 nm, from ε∞ in a finite field, with that spectrum's dispersion.", "check_against_measurements": {"summary": "Against measurements on dense films and bulk glasses of oxides and oxynitrides, this method's mean error, and its root-mean-square error in a change, were: density 1% low and 5% (45 cases); Young's modulus 18% low and 21% (29 cases); index 1% high and 3% (34 cases); dielectric constant κ 3% low and 37% (76 cases); Tauc gap 13% low and 23% (31 cases, and 1 with no value). Over amorphous materials of all sorts, they were 1% high and 2% for 50 bond lengths, and 1% high and 13% for 53 coordination numbers. No formation energy or thermal conductivity was compared.", "properties": {"density": {"bar": "met", "least_change_taken_as_resolved": "12%"}, "Young's modulus": {"bar": "missed, with an error in a change of 21% (23% among films), against a bar of 11% and 64% for predicting no change", "least_change_taken_as_resolved": "26%"}, "refractive index": {"bar": "missed, with an error in a change of 4.1% among films, against a bar of 3.5% and 19% for predicting no change", "least_change_taken_as_resolved": "7%"}, "dielectric constant κ": {"bar": "missed, with an error in a change of 37% (45% among films), against a bar of 15% and 90% for predicting no change", "least_change_taken_as_resolved": "45%"}, "Tauc gap": {"bar": "missed, with an error in a change of 23%, against a bar of 9% and 39% for predicting no change", "least_change_taken_as_resolved": "26%"}, "mean bond length": {"bar": "missed, with an error in a change of 2.7% among films, against a bar of 2% and 22% for predicting no change", "least_change_taken_as_resolved": "4%"}, "mean coordination number": {"bar": "missed, with an error in a change of 13% (15% among films), against a bar of 10% and 69% for predicting no change", "least_change_taken_as_resolved": "17%"}}}, "density_g_per_cm3": {"mean": 2.503, "standard_error": 0.039, "cells": 6}, "youngs_modulus_gpa": {"mean": 80.483, "standard_error": 5.674, "cells": 5}, "refractive_index": {"mean": 1.533, "standard_error": 0.01, "cells": 4}, "static_dielectric_constant": {"mean": 5.321, "standard_error": 0.167, "cells": 4}, "tauc_gap_ev": {"mean": 6.502, "standard_error": 0.051, "cells": 4}, "mean_coordination": {"mean": 4.144, "standard_error": 0.036, "cells": 6}, "mean_bond_length_angstrom": {"mean": 1.726, "standard_error": 0.007, "cells": 6}, "formation_energy_ev_per_atom": {"mean": -2.965, "standard_error": 0.006, "cells": 6}, "reuss_lower_bound_on_youngs_modulus_gpa": 73.003, "neighbours": {"Al": {"O": {"number": 4.333, "median_distance_angstrom": 1.778}}, "Mg": {"O": {"number": 4.522, "median_distance_angstrom": 2.029}}, "O": {"Al": {"number": 0.137, "median_distance_angstrom": 1.778}, "Mg": {"number": 0.547, "median_distance_angstrom": 2.029}, "Si": {"number": 1.671, "median_distance_angstrom": 1.623}}, "Si": {"O": {"number": 4.019, "median_distance_angstrom": 1.623}}}, "spectrum": {"note": "Near and below the gap it includes the defect states that so fast a quench leaves.", "photon_energy_ev": [5.5, 6.0, 6.5, 7.0, 7.5, 8.0, 8.5, 9.0, 9.5], "epsilon_2": [0.002, 0.009, 0.03, 0.073, 0.147, 0.278, 0.449, 0.648, 0.833]}, "notes_on_the_results": {"remarks": ["Cell 6 gave no elastic constants. They came out unstable, which this method's noise can cause.", "HSE06's highest filled and lowest empty levels at Γ, which may be a defect's, lie 5.49, 5.85, 5.28, 5.76 eV apart in the cells. It puts the six levels on each side of the gap 1.14 eV further apart, on average, than r²SCAN does.", "Tauc's line is fitted to the cells' mean r²SCAN spectrum of independent electrons, raised by that much, where α is 30,000 to 200,000 cm⁻¹. α first reaches 10,000 cm⁻¹ at 6.75 eV and 100,000 cm⁻¹ at 8.40 eV.", "The cells' own indices are 1.520, 1.514, 1.542, 1.556, and those cells' mean density is 2.521 g/cm³."]}, "run_times": ["melt and quench on the learned potential PET-MAD-S 1.6 (with VASP's single points, to correct its pressure), 6 runs (97 to 102 atoms): 6,519 to 8,057 s each on 4 vCPUs (AMD EPYC).", "r²SCAN+rVV10 relaxation in VASP, 6 runs (97 to 102 atoms): 221 to 612 s each on 16 vCPUs (AMD EPYC, Intel Xeon).", "r²SCAN response to a field in VASP, 4 runs (97 to 102 atoms): 657 to 1,527 s each on 16 vCPUs (AMD EPYC, Intel Xeon).", "r²SCAN response to a field in VASP (again, by damped steps, as the Born charges had missed their sum rule), 2 runs (99 to 102 atoms): 944 to 1,053 s each on 16 vCPUs (Intel Xeon).", "r²SCAN+rVV10 force constants in VASP, 4 runs (97 to 102 atoms): 409 to 1,266 s each on 16 vCPUs (AMD EPYC, Intel Xeon).", "r²SCAN+rVV10 elastic constants in VASP, 5 runs (97 to 102 atoms): 741 to 1,116 s each on 16 vCPUs (AMD EPYC, Intel Xeon).", "HSE06 levels in VASP, 4 runs (97 to 102 atoms): 117 to 222 s each on 16 vCPUs (AMD EPYC, Intel Xeon).", "r²SCAN optical spectrum in VASP, 4 runs (97 to 102 atoms): 531 to 661 s each on 16 vCPUs (AMD EPYC).", "r²SCAN+rVV10 elastic constants in VASP, with no result: 1,366 s on 16 vCPUs (AMD EPYC)."]}